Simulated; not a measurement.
{"formula": "C22H16N2O", "space_group": "P1", "property": "band gap under pressure", "method": {"name": "r²SCAN+rVV10, from cells of slightly less and more volume with the shape and atoms relaxed, at 0 K", "program": "dft", "known_error": "In our tests of r²SCAN on nine mostly stiff crystals without moments, the gap's dE/d ln V was on average 1.0 eV from the measured one and its dE/dP 7 meV per GPa, though a soft crystal's error per GPa can be many times that."}, "notes": ["Its molecules, chains or layers are only weakly bound to one another, so the modulus, and any slope per GPa, is rough.", "The remaining notes are on the crystal's structure and ground state.", "In a crystal of molecules, the gap in r²SCAN+rVV10 was typically 35 to 45% narrower than by G₀W₀ in our tests."], "structure": {"cell": {"a": 5.17, "b": 9.035, "c": 9.251, "alpha": 115.36, "beta": 93.24, "gamma": 98.04}, "sites": [["C", "1a", 0, 0, 0], ["C", "1a", 0.0088, 0.902, 0.8344], ["C", "1a", 0.0717, 0.3999, 0.5934], ["C", "1a", 0.1092, 0.3042, 0.6754], ["C", "1a", 0.2005, 0.1372, 0.0861], ["C", "1a", 0.2211, 0.9389, 0.7621], ["C", "1a", 0.2087, 0.7438, 0.2836], ["C", "1a", 0.3038, 0.9141, 0.3469], ["C", "1a", 0.3537, 0.6424, 0.3188], ["C", "1a", 0.4104, 0.1759, 0.0134], ["C", "1a", 0.4204, 0.0748, 0.8518], ["C", "1a", 0.5433, 0.983, 0.4466], ["C", "1a", 0.5909, 0.7119, 0.4228], ["C", "1a", 0.634, 0.8016, 0.0012], ["C", "1a", 0.6526, 0.6883, 0.8302], ["C", "1a", 0.6849, 0.883, 0.4865], ["C", "1a", 0.7339, 0.5937, 0.453], ["C", "1a", 0.7929, 0.9496, 0.0778], ["C", "1a", 0.8042, 0.5472, 0.7975], ["C", "1a", 0.8373, 0.45, 0.8761], ["C", "1a", 0.9206, 0.5219, 0.6586], ["C", "1a", 0.9943, 0.3287, 0.8145], ["H", "1a", 0.029, 0.2535, 0.8761], ["H", "1a", 0.0222, 0.6904, 0.2059], ["H", "1a", 0.161, 0.3822, 0.4854], ["H", "1a", 0.192, 0.2125, 0.2134], ["H", "1a", 0.2315, 0.2099, 0.631], ["H", "1a", 0.2335, 0.8602, 0.6366], ["H", "1a", 0.1914, 0.9921, 0.317], ["H", "1a", 0.2822, 0.5093, 0.2678], ["H", "1a", 0.453, 0.6339, 0.7649], ["H", "1a", 0.5657, 0.2809, 0.0848], ["H", "1a", 0.4841, 0.7591, 0.059], ["H", "1a", 0.5853, 0.0999, 0.7935], ["H", "1a", 0.6206, 0.1154, 0.4949], ["H", "1a", 0.7443, 0.4675, 0.9831], ["H", "1a", 0.7743, 0.0337, 0.2011], ["H", "1a", 0.8697, 0.9385, 0.5655], ["O", "1a", 0.7423, 0.4556, 0.3462], ["N", "1a", 0.7893, 0.775, 0.743], ["N", "1a", 0.8611, 0.6428, 0.6067]], "relaxed_in": "r²SCAN+rVV10", "starting_structure": "a measured one from the Crystallography Open Database"}, "values": {"gap_slope_with_pressure_meV_per_GPa": -90.5, "gap_slope_with_log_volume_eV": 1.11, "least_direct_gap_slope_with_log_volume_eV": 1.1, "hydrostatic_bulk_modulus_GPa": 12.2}, "ground_state": {"method": "r²SCAN+rVV10", "program": "dft", "energy_above_hull_meV_per_atom": 227, "band_gap_eV": 2.71, "magnetic_order": "none"}, "notes_on_the_results": {"notes": ["With 2% less and more volume (steps of 0.02 in ln V), and the shape and atoms relaxed, the pressure changes by +0.27 and −0.22 GPa, which is a bulk modulus of 12.2 GPa. Each 1% of volume changes a by 0.45%, b by 0.31% and c by 0.22%, and the angles too.", "The r²SCAN+rVV10 gap changes by −23 meV when squeezed and by +21 meV when stretched, so dE/d ln V is 1.11 eV and dE/dP is −90.5 meV per GPa.", "The gap stays direct, so the least direct gap has nearly the same slope.", "The remaining notes are on the crystal's structure and ground state.", "Its volume ends 6% smaller than in the measured structure from which it began. The calculation leaves out thermal and zero-point expansion."]}, "run_times": {"this_property": ["r²SCAN+rVV10 relaxation in a fixed cell, 11 runs (41 atoms, 112 k-points): from 37 s (4 steps) to 3.4 min (9 steps) on 16 vCPUs, summing to 22 min.", "r²SCAN+rVV10 single point with band energies, 3 runs (41 atoms, 36 k-points): from 25 s to 33 s (both of those: bands at 76 k-points) on 16 vCPUs (Intel Xeon), summing to 84 s.", "Together these used 6.3 vCPU-hours."]}}